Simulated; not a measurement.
{"material": "amorphous Si₂₆Ge₁₂S₅₃Te₉", "family": "selector and phase-change alloys", "design": {"base": "S", "second": "Ge", "second_percent": 12, "third": "Te", "third_percent": 9, "fourth": "Si", "fourth_percent": 26}, "nominal_atomic_percent": {"Ge": 12.0, "S": 53.0, "Si": 26.0, "Te": 9.0}, "method": "One cell of this glass, which learned potentials quenched from the melt and DFT then relaxed. One cell's values scatter about the glass's. The melts were cooled under a load, which was chosen to bring six trial glasses near their measured densities. So fast a quench leaves more disorder than a real glass has, and the composition may really crystallise or unmix. VASP then calculated the cells in r²SCAN+rVV10 at one k-point, without spin. A cell counts as relaxed if no force is over 0.15 eV/Å. A learned potential proposes how the ions follow a strain or a field, and directions in which it slides are pinned. That can leave one cell's modulus a fifth too high. The moduli are Voigt's averages, an upper bound. Neighbours are counted within 0.4 Å of the sum of their covalent radii but not across four-membered rings, and their means are over the atoms. The mean bond length averages each kind of bond's median. The formation energy is from the elements' crystals and molecules, whose runs had their own cutoff and k-meshes, with no correction. The electrons' responses are plain r²SCAN's. The spectrum is of independent electrons on a finer mesh, with the empty bands raised by HSE06's shift. Tauc's line is fitted where α is 100,000 to 400,000 per cm. The index is at 1550 nm, from that spectrum alone. The index leaves out the defects' absorption, below the Tauc gap or under 0.25 eV in r²SCAN. A nearly gapless cell's index can be a fifth from the others'.", "check_against_measurements": {"summary": "Against measurements on chalcogenide films and glasses, this method's mean error, and its root-mean-square error in a change, were: density 3% low and 4% (32 cases, and 1 with no value); Young's modulus 14% low and 20% (32 cases); index 7% high and 11% (18 cases); dielectric constant κ 4% high and 24% (8 cases, and 2 with no value); Tauc gap 22% low and 29% (27 cases). Over amorphous materials of all sorts, they were 1% high and 2% for 50 bond lengths, and 1% high and 13% for 53 coordination numbers. Between like materials the Tauc gap did no better than predicting no change. There were too few cases to judge dielectric constant κ. No formation energy or thermal conductivity was compared.", "properties": {"density": {"bar": "met", "least_change_taken_as_resolved": "10%"}, "Young's modulus": {"bar": "missed, with an error in a change of 20%, against a bar of 13% and 44% for predicting no change", "least_change_taken_as_resolved": "22%"}, "refractive index": {"bar": "missed, with an error in a change of 11%, against a bar of 3.5% and 22% for predicting no change", "least_change_taken_as_resolved": "13%"}, "mean bond length": {"bar": "missed, with an error in a change of 2.7% among films, against a bar of 2% and 22% for predicting no change", "least_change_taken_as_resolved": "4%"}, "mean coordination number": {"bar": "missed, with an error in a change of 13% (15% among films), against a bar of 10% and 69% for predicting no change", "least_change_taken_as_resolved": "17%"}}, "failed": {"Tauc gap, between like materials": "an error in a change of 29%, against a bar of 9% and 24% for predicting no change"}}, "atoms_in_the_cell": {"Ge": 12, "S": 53, "Si": 26, "Te": 9}, "density_g_per_cm3": 2.563, "youngs_modulus_gpa": 16.086, "mean_coordination": 2.74, "mean_bond_length_angstrom": 2.269, "formation_energy_ev_per_atom": -0.46, "static_dielectric_constant": 7.504, "refractive_index": 2.203, "tauc_gap_ev": 2.164, "bulk_modulus_gpa": 11.352, "shear_modulus_gpa": 6.364, "electronic_dielectric_constant": 4.707, "hse06_gap_between_levels_at_gamma_ev": 1.988, "failures": [], "structure_from_the_learned_potential": {"cubic_cell_side_angstrom": 14.259, "positions_angstrom": {"Ge": [[2.497, 7.229, 9.983], [4.516, 0.22, 11.026], [5.032, 10.306, 10.624], [3.34, 2.274, 13.261], [8.569, 5.515, 10.541], [7.366, 8.665, 8.734], [0.289, 4.679, 6.958], [4.896, 6.208, 10.922], [6.193, 12.519, 10.389], [13.568, 6.689, 9.654], [7.443, 2.343, 8.609], [9.895, 12.151, 9.446]], "S": [[11.599, 1.301, 0.978], [7.318, 8.225, 3.677], [9.385, 9.709, 9.528], [12.78, 9.515, 9.603], [13.355, 13.092, 12.941], [4.444, 10.412, 3.53], [3.973, 3.289, 7.195], [14.114, 13.701, 5.701], [13.064, 10.678, 0.976], [7.729, 3.666, 6.679], [4.536, 13.782, 2.304], [5.329, 6.207, 1.941], [7.135, 1.365, 11.618], [5.614, 4.935, 12.787], [2.107, 6.32, 7.684], [13.627, 4.106, 9.087], [0.5, 7.397, 1.365], [14.001, 10.169, 6.63], [0.29, 9.807, 12.479], [9.445, 3.381, 13.274], [3.811, 10.393, 12.529], [10.589, 8.829, 1.918], [10.977, 11.86, 7.326], [3.257, 7.32, 13.47], [5.508, 2.439, 4.097], [14.246, 5.906, 12.778], [8.416, 6.409, 0.591], [2.431, 1.53, 4.497], [1.368, 1.236, 13.948], [8.552, 6.523, 8.343], [4.729, 13.766, 13.271], [7.363, 11.819, 3.311], [13.295, 8.017, 4.04], [7.715, 12.086, 12.093], [13.612, 1.415, 11.073], [12.076, 1.144, 7.576], [6.5, 9.411, 0.76], [9.503, 3.288, 9.763], [10.24, 6.148, 3.735], [6.177, 4.433, 9.602], [2.015, 12.05, 0.455], [4.943, 13.415, 5.495], [8.318, 0.111, 0.362], [2.117, 13.228, 11.248], [1.329, 1.28, 8.228], [10.642, 9.196, 5.54], [10.226, 0.371, 11.678], [10.91, 9.999, 12.639], [13.964, 12.606, 9.066], [11.692, 5.65, 0.641], [5.487, 6.553, 6.832], [3.133, 5.11, 4.641], [10.906, 0.042, 4.314]], "Si": [[9.573, 1.855, 0.567], [5.32, 12.35, 3.687], [6.968, 7.547, 1.672], [4.43, 5.741, 0.072], [0.691, 2.54, 9.859], [11.169, 8.066, 3.827], [12.747, 11.129, 8.108], [6.897, 5.249, 7.754], [12.503, 0.837, 5.488], [3.2, 12.364, 12.955], [10.195, 6.744, 1.68], [9.139, 2.184, 11.557], [3.722, 5.337, 6.689], [12.689, 8.659, 5.967], [13.132, 7.087, 14.22], [0.18, 11.473, 13.82], [8.322, 14.034, 12.523], [11.121, 1.772, 3.029], [13.899, 0.026, 7.745], [4.337, 0.647, 4.079], [3.737, 3.108, 5.061], [11.01, 9.043, 10.724], [6.421, 9.973, 2.827], [1.53, 6.262, 14.183], [0.6, 0.189, 12.321], [12.753, 9.342, 13.579]], "Te": [[8.922, 2.928, 2.707], [7.586, 12.777, 8.212], [12.412, 6.428, 7.207], [6.682, 8.198, 11.361], [11.227, 6.572, 11.143], [2.602, 4.23, 0.984], [2.632, 3.597, 10.947], [12.994, 2.954, 4.218], [3.514, 9.388, 8.75]]}}, "structure_relaxed_by_dft": {"cubic_cell_side_angstrom": 14.233, "positions_angstrom": {"Ge": [[2.734, 6.931, 10.404], [4.332, 0.2, 10.719], [4.916, 10.268, 10.804], [3.295, 2.255, 13.502], [7.636, 5.124, 10.687], [7.288, 8.568, 8.919], [0.338, 4.699, 7.078], [5.279, 6.203, 10.994], [6.015, 12.412, 10.278], [13.654, 6.684, 9.901], [8.107, 2.195, 8.08], [9.681, 11.937, 9.365]], "S": [[11.516, 1.112, 0.853], [7.351, 8.314, 3.781], [9.518, 9.456, 9.233], [12.809, 9.644, 9.653], [13.287, 13.045, 12.824], [4.626, 10.672, 3.675], [4.051, 3.143, 6.954], [14.161, 13.784, 5.626], [12.913, 10.712, 0.952], [8.139, 3.887, 6.338], [4.796, 13.881, 2.129], [5.172, 6.395, 2.132], [7.223, 1.248, 11.231], [5.494, 4.992, 13.042], [2.214, 6.09, 7.952], [13.709, 4.162, 9.241], [0.188, 7.454, 1.406], [13.901, 10.211, 6.591], [0.257, 9.758, 12.535], [9.466, 3.238, 13.047], [3.842, 10.551, 12.786], [10.649, 8.713, 1.977], [10.911, 11.887, 7.298], [3.098, 7.438, 13.655], [5.437, 2.818, 3.711], [14.195, 5.899, 12.814], [8.272, 6.401, 0.699], [2.511, 1.574, 4.212], [1.25, 1.253, 13.995], [8.363, 6.366, 8.731], [4.574, 14.06, 13.075], [7.586, 11.921, 3.269], [13.292, 7.802, 4.214], [7.526, 12.024, 11.993], [13.575, 1.475, 11.088], [12.106, 1.303, 7.426], [6.531, 9.484, 0.869], [9.827, 3.101, 9.592], [10.19, 6.032, 3.749], [6.399, 3.66, 9.158], [1.907, 12.163, 0.493], [5.288, 13.837, 5.326], [8.142, 0.126, 0.203], [2.025, 13.196, 11.216], [1.342, 1.34, 8.238], [10.61, 9.083, 5.566], [10.239, 0.163, 11.654], [10.816, 10.044, 12.542], [13.896, 12.702, 8.988], [11.515, 5.579, 0.555], [5.504, 6.396, 6.957], [2.978, 5.235, 4.723], [10.928, 0.066, 4.245]], "Si": [[9.524, 1.761, 0.375], [5.582, 12.572, 3.645], [6.894, 7.607, 1.805], [4.278, 5.856, 0.27], [0.753, 2.545, 9.927], [11.181, 7.915, 3.894], [12.684, 11.174, 8.094], [7.032, 5.044, 7.645], [12.533, 0.914, 5.358], [3.123, 12.503, 12.973], [10.109, 6.667, 1.715], [9.269, 2.035, 11.283], [3.728, 5.232, 6.744], [12.644, 8.597, 6.067], [12.909, 7.062, 14.113], [0.111, 11.469, 13.808], [8.252, 13.957, 12.351], [11.102, 1.716, 2.866], [13.875, 0.131, 7.654], [4.507, 0.9, 3.801], [3.681, 3.237, 4.847], [11.016, 9.006, 10.67], [6.542, 10.097, 2.92], [1.387, 6.354, 0.091], [0.549, 0.219, 12.328], [12.61, 9.346, 13.537]], "Te": [[8.905, 2.872, 2.529], [7.349, 12.245, 8.058], [12.435, 6.468, 7.438], [6.678, 8.425, 11.615], [11.219, 6.59, 11.194], [2.436, 4.358, 1.192], [2.835, 3.362, 11.013], [12.97, 2.978, 3.984], [3.344, 9.215, 9.094]]}}, "run_times": ["melt and quench on a learned NEP in LAMMPS, and an anneal on PET-MAD-S 1.6, 6 runs (100 atoms): 914 to 1,375 s each on 4 vCPUs (AMD EPYC).", "r²SCAN+rVV10 relaxation in VASP, 6 runs (100 atoms): 393 to 3,324 s each on 16 vCPUs (AMD EPYC, Intel Xeon).", "r²SCAN response to a field in VASP, 4 runs (100 atoms): 925 to 2,757 s each on 16 vCPUs (AMD EPYC, Intel Xeon).", "r²SCAN+rVV10 force constants in VASP, 4 runs (100 atoms): 386 to 870 s each on 16 vCPUs (AMD EPYC, Intel Xeon).", "r²SCAN+rVV10 elastic constants in VASP, 6 runs (100 atoms): 1,080 to 1,620 s each on 16 vCPUs (AMD EPYC).", "HSE06 levels in VASP, 4 runs (100 atoms): 125 to 176 s each on 16 vCPUs (AMD EPYC).", "r²SCAN optical spectrum in VASP, 4 runs (100 atoms): 324 to 1,046 s each on 16 vCPUs (AMD EPYC, Intel Xeon)."]}